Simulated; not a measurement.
{"formula": "K2Mo2O7", "space_group": "P-1", "property": "relaxed structure and ground state", "method": {"name": "LDA", "program": "dft", "in_general": "The crystal is relaxed with density functional theory in a plane-wave PAW code, using LDA, the local density approximation, with spin. DFT starts from a learned potential's guess (PET-MAD or PET-OMat) where that lies near the starting structure, and from the starting structure too where the guess goes far. A few collinear magnetic orders are tried wherever a moment survives, and the relaxation keeps the starting symmetry unless such an order lowers it. All this is at 0 K, for perfectly ordered crystals, without zero-point energy, spin–orbit coupling, a Hubbard U or long-range dispersion forces.", "caveats": ["Its PAW files were made for PBE, and in tests two programs' LDA formation energies typically differed by 0.01 eV per atom, and by 0.02 in oxides."]}, "values": {"volume_Å3_per_atom": 14.6, "density_g_per_cm3": 3.95, "formation_energy_eV_per_atom": -2.341, "band_gap_eV": 3.28, "least_direct_gap_eV": 3.32, "magnetic_order": "none"}, "structure": {"cell": {"a": 6.801, "b": 7.075, "c": 7.342, "alpha": 83.18, "beta": 66.51, "gamma": 84.23}, "sites": [["K", "2i", 0.1943, 0.3422, 0.3548], ["K", "2i", 0.2694, 0.8802, 0.0651], ["Mo", "2i", 0.2348, 0.4196, 0.8338], ["Mo", "2i", 0.3298, 0.8478, 0.5552], ["O", "2i", 0.0416, 0.5799, 0.1247], ["O", "2i", 0.1093, 0.9637, 0.7247], ["O", "2i", 0.2168, 0.7033, 0.4507], ["O", "2i", 0.3186, 0.2644, 0.9941], ["O", "2i", 0.3606, 0.6494, 0.7655], ["O", "2i", 0.3651, 0.3145, 0.6089], ["O", "2i", 0.4444, 0.0328, 0.3555]], "relaxed_in": "LDA", "starting_structure": "a measured one from the Crystallography Open Database", "before_relaxation": {"space_group": "P-1", "cell": {"a": 6.95, "b": 7.24, "c": 7.51, "alpha": 82.5, "beta": 68, "gamma": 88}, "sites": [["K", "2i", 0.191, 0.3342, 0.3467], ["K", "2i", 0.2627, 0.8816, 0.0627], ["Mo", "2i", 0.255, 0.4122, 0.8045], ["Mo", "2i", 0.328, 0.8496, 0.5528], ["O", "2i", 0.0159, 0.5869, 0.1488], ["O", "2i", 0.1211, 0.9584, 0.7163], ["O", "2i", 0.211, 0.7072, 0.4487], ["O", "2i", 0.3221, 0.2749, 0.9817], ["O", "2i", 0.3384, 0.6463, 0.7686], ["O", "2i", 0.3829, 0.3165, 0.5852], ["O", "2i", 0.4449, 0.0365, 0.355]]}}, "measured": ["Measured at an unlisted temperature: a = 6.950 Å, b = 7.240 Å, c = 7.510 Å, α = 82.50°, β = 68.00° and γ = 88.00° (Kristallografiya 16, 742, 1971; COD 1530332). The relaxed volume is 7.5% smaller. In the measured cell, the relaxed fractional coordinates put every atom within 0.23 Å of its measured place."], "notes_on_the_results": {"notes": ["Relaxed K₂Mo₂O₇: space group P-1, 22 atoms in the primitive cell, 14.60 Å³ per atom, 3.95 g/cm³", "Neighbours: K1 has 8 O (7 at 2.54 to 2.80 and 1 at 3.38 Å) [2 more O at 3.49 to 3.59 Å]. K2 has 9 O at 2.63 to 3.16 Å. Mo1 has 5 O (4 at 1.74 to 1.84 and 1 at 2.37 Å). Mo2 has 6 O at 1.73 to 2.22 Å [MoO₆ octahedron, uneven bonds, angles 77 to 104°]. O1 has 2 Mo at 1.78 and 2.37 Å (106° apart) and 2 K at 2.65 and 2.67 Å. O2 has 1 Mo at 1.73 Å and 3 K (1 at 2.63, 1 at 3.08 and 1 at 3.38 Å). O3 and O4 have 1 Mo at 1.74 Å and 3 K at 2.55 to 2.85 Å. O5 has 2 Mo at 1.84 and 2.02 Å (124° apart) and 2 K at 2.73 and 2.80 Å. O6 has 2 Mo at 1.75 and 2.22 Å (140° apart) and 1 K at 2.54 Å. O7 has 2 Mo at 1.82 and 2.17 Å (103° apart) and 3 K (1 at 2.63, 1 at 2.95 and 1 at 3.16 Å). The shortest Mo–Mo distance is 3.12 Å, K–K 3.45 Å and K–Mo 3.63 Å.", "Formation energy: −2.341 eV per atom, from bcc K (space group Im-3m), bcc Mo (space group Im-3m) and O₂ molecules.", "Magnetism: no moments survive from a start with parallel spins.", "Band gap (LDA): 3.28 eV, indirect, from the zone-boundary point k = (0.5, 0, 0) to a point near k = (0.38, 0.21, 0.39). The least direct gap is 3.32 eV, at a point near k = (0.46, −0.23, 0.47). Here k is in the reciprocal axes of the conventional cell."]}, "run_times": {"this_calculation": ["The learned potential PET-MAD, first guess at the structure, which DFT may not use (22 atoms): 13 s on 4 vCPUs (Intel Xeon).", "LDA single point, 2 runs (22 atoms): 6 s (36 k-points, spin-polarised) and 11 s (120 k-points) on 16 vCPUs.", "LDA relaxation (22 atoms, 36 k-points, 10 steps): 24 s on 16 vCPUs (Intel Xeon).", "LDA single point with band energies, 3 runs (22 atoms, 36 k-points): from 5 s (bands at 52 k-points) to 10 s (bands at 141 k-points) on 16 vCPUs (AMD EPYC), summing to 20 s.", "LDA single point with band energies (22 atoms, 36 k-points, bands at 15 k-points): 10 s on 4 vCPUs (AMD EPYC).", "Together these used 18 vCPU-minutes."]}}